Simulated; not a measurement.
{"formula": "PdIn5S8", "space_group": "F-43m", "property": "magnetocrystalline anisotropy and orbital moments", "method": {"name": "r²SCAN with spin–orbit coupling, by second variation with a local stand-in for r²SCAN's exchange–correlation kernel in the spins' response", "program": "dft", "known_error": "We haven't tested its orbital moments against measurements."}, "notes": ["These values belong to the calculated collinear order, which may well not be the real one, and another order would have others.", "Orbital moments are means over a site's atoms, within atomic spheres, in second variation, and positive where parallel to the atom's spin.", "The finest k-mesh has 125 points, with 174 empty bands and a smearing of 0.1 eV.", "An element's sites are numbered as they come in the structure.", "The remaining notes are on the crystal's structure and ground state.", "r²SCAN can give a metal moments that are too large, or that the real one lacks, and can choose the wrong order."], "values": {"anisotropy_constant_MJ_per_m3": null, "orbital_moments_μB": {"spins along a": {"Pd": 0.132, "S2": -0.004}}}, "structure": {"cell": {"a": 10.802}, "sites": [["Pd", "4a", 0, 0, 0], ["In", "4c", 0.25, 0.25, 0.25], ["In", "16e", 0.6308, 0.6308, 0.6308], ["S", "16e", 0.3839, 0.3839, 0.3839], ["S", "16e", 0.8712, 0.8712, 0.8712]], "relaxed_in": "r²SCAN", "starting_structure": "a calculated one from the Alexandria database"}, "ground_state": {"method": "r²SCAN", "program": "dft", "energy_above_hull_meV_per_atom": 57, "magnetic_order": "ferromagnetic"}, "notes_on_the_results": {"notes": ["Spin–orbit coupling is added to the collinear state by second variation. In r²SCAN the spin moments within atomic spheres are Pd 0.50, S2 0.08 μB.", "The crystal and its order are cubic, so to second order in the coupling no direction is favoured. The fourth-order constant that is left isn't calculated. In a metal it is usually some hundredths of a MJ/m³, but can be much more where an atom has a large orbital moment."]}, "run_times": {"this_property": ["r²SCAN single point with force-theorem magnetic anisotropy (14 atoms, 5×5×5 k-mesh, spin-polarised): 2.0 min on 4 vCPUs (AMD EPYC)."]}}